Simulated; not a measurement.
{"formula": "CeOs4B4", "space_group": "P4_2/n", "property": "surface energy and work function", "of": {"face": "(0 0 1)", "termination": "Os2B2, with Ce at 0.44 Å beneath it as cut"}, "method": {"name": "r²SCAN on a slab", "program": "dft", "known_error": "In our r²SCAN tests on four faces of Fe and Ni, work functions were 0.25 to 1.0 eV too low, and Fe's mean surface energy matched measurement; other magnets' are untested."}, "notes": ["The slab was started in the crystal's magnetic order, and no other was tried at the face.", "Its f electrons can settle in other orbitals than the crystal's, which isn't checked directly. In our tests that moved a metal's surface energy by about 0.1 J/m², and made an oxide's far too high.", "The surface stress is rough: in our test on one face of a metal, it went from 0.8 to 1.9 N/m with the mesh and the thickness.", "The moments are sizes, for each element's outermost atoms, however deep those lie. Each is within a sphere whose radius is about 0.4 of its atom's shortest bond, so a change in that bond at the face changes the value by that alone.", "The cut breaks 17.5 Os–Os (2.78 to 2.89 Å), 14.0 Os–B (2.17 Å), 7.0 Ce–B (2.91 Å), 7.0 Ce–Os (3.21 Å) and 3.5 B–B (1.78 Å) bonds per nm², besides 7.0 Ce–B (3.46 Å) contacts, for the two new faces together.", "The slab is bare and stoichiometric. A learned potential (PET-OMat) chose its cut and starting positions, from which r²SCAN relaxed it. A reconstruction may have been missed, and no other thickness was tried.", "The values leave out spin–orbit coupling.", "The remaining notes are on the crystal's structure and ground state.", "r²SCAN leaves the 4f electron of trivalent Ce at the Fermi level, which can make an insulator a metal. A partly filled 4f shell has several states in r²SCAN, and a calculation can end in one that is up to 0.1 eV per atom above the lowest.", "In our tests on intermetallic compounds and pnictides of trivalent Ce, HSE06 closed so narrow a gap in about half, and widened it in most others. So the gap in r²SCAN can be too wide as well as too narrow, and the crystal may be a metal.", "r²SCAN can choose the wrong magnetic order, or give one to a crystal that really has none."], "caution": "Some of these results are doubtful; see the notes after them.", "values": {"surface_energy_J_per_m2": 3.14, "work_function_eV": 4.21, "tensile_surface_stress_averaged_over_directions_N_per_m": 2.5, "outer_atoms_move_out_from_slab_middle_A": {"Os": -0.18, "B": -0.16}, "moment_within_spheres_of_topmost_atoms_μB": {"Ce": 0.92}, "their_moment_within_spheres_in_the_crystal_μB": {"Ce": 0.48}}, "structure": {"origin_choice": 2, "cell": {"a": 7.551, "c": 3.998}, "sites": [["Ce", "2a", 0.25, 0.25, 0.25], ["Os", "8g", 0.1056, 0.6418, 0.1397], ["B", "8g", 0.0313, 0.9131, 0.1392]], "relaxed_in": "r²SCAN", "starting_structure": "a calculated one from the Materials Project", "slab": {"atoms": 108, "thickness_A": 12.0, "surface_cell": {"a": 10.68, "b": 10.68, "gamma": 90.0}}}, "ground_state": {"method": "r²SCAN", "program": "dft", "energy_above_hull_meV_per_atom": 0, "magnetic_order": "antiferromagnetic"}, "notes_on_the_results": {"notes": ["Those differ slightly, which adds to the error of any difference between the runs, and can by itself fail a check.", "The remaining notes are on the crystal's structure and ground state.", "DFT often gives a metal weak moments that the real one lacks, so this one's may not be real."]}, "run_times": {"this_property": ["The learned potential PET-OMat, first guess at the structure, which DFT may not use (36 atoms): 11 s on 4 vCPUs (Intel Xeon).", "The learned potential PET-OMat, screening and relaxations of candidate slabs, 5 runs: from 14 s (at most 96 atoms) to 2.5 min (at most 143 atoms, 2 faces) on 16 vCPUs (AMD EPYC), summing to 7.8 min.", "r²SCAN relaxation in a fixed cell, with its SCF unconverged (72 atoms, 20 k-points, spin-polarised, cell with vacuum, 3 steps): 1.7 h on 16 vCPUs (AMD EPYC).", "r²SCAN relaxation in a fixed cell (72 atoms, 20 k-points, spin-polarised, cell with vacuum, 6 steps): 3.5 h on 32 vCPUs (Intel Xeon).", "r²SCAN relaxation in a fixed cell (72 atoms, 20 k-points, spin-polarised, cell with vacuum, 7 steps): 3.4 min on one H100 GPU.", "r²SCAN single point, with its SCF unconverged (72 atoms, 42 k-points, spin-polarised, cell with vacuum): 2.5 h on 16 vCPUs (AMD EPYC).", "r²SCAN single point, with its SCF unconverged (72 atoms, 42 k-points, spin-polarised, cell with vacuum): 32 min on 32 vCPUs (AMD EPYC).", "r²SCAN single point, 2 runs (spin-polarised): 5.2 min (36 atoms, 546 k-points) and 2.1 h (72 atoms, 42 k-points, cell with vacuum) on 32 vCPUs.", "r²SCAN single point (72 atoms, 42 k-points, spin-polarised, cell with vacuum): 46 min on one H100 GPU.", "r²SCAN relaxation in a fixed cell, 3 runs (spin-polarised, cell with vacuum): from 3.9 min (72 atoms, 25 k-points, 7 steps) to 22 min (72 atoms, 25 k-points, 8 steps) on 16 vCPUs (AMD EPYC), summing to 32 min.", "r²SCAN single point, 4 runs (spin-polarised): from 2.6 min (36 atoms, 441 k-points) to 10 min (72 atoms, 49 k-points, cell with vacuum) on 16 vCPUs (AMD EPYC), summing to 22 min.", "r²SCAN single point (36 atoms, 612 k-points, spin-polarised): 6.1 min on 32 vCPUs (AMD EPYC).", "Together these used 288 vCPU-hours and 49 min of an H100.", "These runs were for 5 cuts of its faces together."]}}